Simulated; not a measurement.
{"formula": "TaNiAs", "space_group": "Pnma", "property": "vacancy", "of": {"defect": "Ta vacancy", "charge": 0}, "method": {"name": "r²SCAN supercell, relaxed in a fixed cell", "program": "our DFT code", "known_error": "In 25 pure metals the vacancy's energy was 0.3 eV from the measured one on average and up to 1.1 eV off; no alloy or metallic compound was checked, and of magnetic compounds only two oxides, whose O vacancies were 0.3 and 0.9 eV too high."}, "notes": ["It is in a supercell of 48 atoms that repeats every 9.6 Å.", "In the compound the chemical potential of Ta is at most its element's, and wherever it is lower, the vacancy costs less by as much.", "The values leave out spin–orbit coupling."], "structure": {"cell": {"a": 6.301, "b": 3.664, "c": 7.289}, "sites": [["Ta", "4c", 0.0151, 0.25, 0.161], ["Ni", "4c", 0.1654, 0.25, 0.5788], ["As", "4c", 0.2937, 0.25, 0.8815]], "relaxed_in": "r²SCAN", "starting_structure": "a calculated one from the Materials Project"}, "values": {"formation_energy_with_its_atom_put_in_its_element_eV": 0.72, "the_same_with_no_atom_moved_eV": 1.13, "element_as": "bcc Ta (space group Im-3m)", "change_of_net_moment_muB": 0.0}, "ground_state": {"method": "r²SCAN", "program": "our DFT code", "energy_above_hull_meV_per_atom": 36, "magnetic_order": "none"}, "repeats": [{"of": "a vacancy", "report": ["Vacancy of Ta, by VASP in r²SCAN, with the atoms where our DFT code left them: 0.71 eV, against bcc Ta (space group Im-3m). VASP was run without spin, since the first relaxation ended with no moment, so it doesn't check the moment.", "It ran on the relaxation's k-points, where it gave 0.69 eV, and takes the first calculation's correction for finer ones. Its own bands weren't checked for crowding by electrons or holes.", "The repeat keeps the first calculation's atoms and supercell, so it doesn't show whether a lower form was missed, or test the supercell's size."]}], "notes_on_the_results": {"notes": ["Relaxing moves the nearest atoms: 5 As by 0.13 Å inwards on average; 6 Ni by 0.04 Å outwards on average; 2 Ta by 0.05 Å outwards.", "A learned potential (PET-OMat) gave DFT its first guess, and found no other low minimum by pushing the atoms around this vacancy."]}, "run_times": {"this_property": ["The learned potential PET-OMat, relaxations of a supercell with a vacancy (47 atoms, 1 defect position): 17 s on 16 vCPUs (AMD EPYC).", "Our DFT code, r²SCAN relaxation in a fixed cell, 2 runs (3×3×3 k-mesh, 5 steps): 55 s (47 atoms) and 72 s (48 atoms) on 16 vCPUs (Intel Xeon).", "Our DFT code, r²SCAN single point, 5 runs: from 18 s (12 atoms, 864 k-points) to 4.1 min (47 atoms, 6×6×6 k-mesh) on 16 vCPUs (Intel Xeon), summing to 8.3 min.", "Our DFT code, r²SCAN single point (12 atoms, 108 k-points): 21 s on 4 vCPUs (Intel Xeon).", "Together these used 2.9 vCPU-hours.", "Its runs, timed or not, include those on the perfect crystal, but not any shared ones behind its element's energy."]}}